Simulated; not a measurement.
{"formula": "CaZnO2", "space_group": "Pnma", "property": "Seebeck coefficient against doping and temperature", "of": {"carriers": "electrons"}, "method": {"name": "Boltzmann equation at a constant relaxation time, on HSE06's bands with spin–orbit coupling, as our own script fitted them to its levels and r²SCAN's", "program": "The DFT code and BoltzTraP2 26.3.1"}, "notes": ["BoltzTraP2 interpolated the bands from 318 k-points that symmetry leaves distinct, and misses further points near the edges by about 1 meV.", "Each mass is that of one parabolic band with as many electrons and the same conductivity or Seebeck coefficient.", "The values without an axis are for grains of all orientations side by side.", "While one sign of carrier conducts, the coefficient depends on how the relaxation time changes with energy, and not on its length. The second set of values has scattering in proportion to the density of states, which in doped crystals missed measurements by more, nearly always falling short, and sometimes had the wrong sign.", "The highest power factor is sought among the dopings of 10¹⁷ to 10²¹ per cm³ that give the coefficient the carriers' own sign, and leave the Fermi level within 0.5 eV of the gap.", "Doping only moves the Fermi level in the static crystal's bands, which is crude at 10²¹ per cm³. Phonon drag and polarons are left out, and whether the crystal can be so doped or so heated isn't calculated.", "The remaining notes are on the crystal's structure and ground state.", "The gap in r²SCAN is typically 20 to 30% too narrow, by our tests."], "caution": "Some of these results are doubtful; see the notes after them.", "structure": {"cell": {"a": 5.58, "b": 3.183, "c": 10.709}, "sites": [["Ca", "4c", 0.1255, 0.25, 0.1417], ["Zn", "4c", 0.3705, 0.25, 0.8887], ["O", "4c", 0.1081, 0.25, 0.7446], ["O", "4c", 0.2471, 0.25, 0.4803]], "relaxed_in": "r²SCAN", "starting_structure": "a calculated one from the Alexandria database"}, "values": {"net_doping_per_cm3": [1e+18, 1e+19, 1e+20, 1e+21], "seebeck_coefficient_microvolt_per_K": {"300 K": [-364, -177, -51, null], "600 K": [-454, -260, -98, null], "900 K": [-508, -312, -136, null]}, "seebeck_coefficient_with_scattering_by_density_of_states_microvolt_per_K": {"300 K": [-314, -136, -30, null], "600 K": [-404, -213, -63, null], "900 K": [-456, -261, -93, null]}, "seebeck_coefficient_by_axis_microvolt_per_K": {"a": {"300 K": [-364, -177, -52, null], "600 K": [-454, -260, -98, null], "900 K": [-509, -313, -137, null]}, "b": {"300 K": [-364, -177, -52, null], "600 K": [-454, -260, -98, null], "900 K": [-508, -312, -136, null]}, "c": {"300 K": [-363, -177, -51, null], "600 K": [-453, -259, -98, null], "900 K": [-507, -311, -134, null]}}, "conductivity_over_relaxation_time_1e18_per_ohm_m_s": {"300 K": [0.076, 0.75, 7.0, null], "600 K": [0.074, 0.73, 6.9, null], "900 K": [0.071, 0.71, 6.7, null]}, "conductivity_over_relaxation_time_by_axis_1e18_per_ohm_m_s": {"a": {"300 K": [0.077, 0.77, 7.1, null], "600 K": [0.075, 0.74, 7.0, null], "900 K": [0.072, 0.72, 6.9, null]}, "b": {"300 K": [0.084, 0.83, 7.8, null], "600 K": [0.081, 0.81, 7.6, null], "900 K": [0.079, 0.78, 7.5, null]}, "c": {"300 K": [0.067, 0.67, 6.1, null], "600 K": [0.065, 0.64, 6.0, null], "900 K": [0.062, 0.62, 5.9, null]}}, "fermi_level_above_the_conduction_band_bottom_eV": {"300 K": [-0.04, 0.03, 0.2, null], "600 K": [-0.14, -0.01, 0.19, null], "900 K": [-0.26, -0.08, 0.17, null]}, "conductivity_mass_in_electron_masses": {"300 K": [0.37, 0.37, 0.4, null], "600 K": [0.38, 0.39, 0.41, null], "900 K": [0.4, 0.4, 0.42, null]}, "seebeck_mass_in_electron_masses": {"300 K": [0.36, 0.36, 0.37, null], "600 K": [0.37, 0.37, 0.38, null], "900 K": [0.37, 0.37, 0.38, null]}, "highest_power_factor_over_relaxation_time_1e10_W_per_m_K2_s": {"300 K": 2.5, "600 K": 6.9, "900 K": 12}, "doping_at_that_power_factor_per_cm3": {"300 K": 2e+19, "600 K": 6e+19, "900 K": 1e+20}, "seebeck_coefficient_at_that_power_factor_microvolt_per_K": {"300 K": -129, "600 K": -132, "900 K": -133}, "gap_of_these_bands_eV": 3.75}, "ground_state": {"method": "r²SCAN", "program": "dft", "energy_above_hull_meV_per_atom": 34, "magnetic_order": "none"}, "notes_on_the_results": {"notes": ["The bands are r²SCAN's, corrected by a fit to HSE06's own levels at 42 k-points. Near the edges the fit misses a point that is left out of it by about 6 meV, on average.", "The bands have a gap of 3.75 eV, against a gap of 2.69 eV in r²SCAN with spin–orbit coupling.", "Within 0.3 eV of their bottom, the conduction bands have minima at Γ (one valley). Near the valence band's top the fit misses one of HSE06's own levels by 34 meV.", "A null Seebeck coefficient at one doping is where the Fermi level would lie over 0.5 eV beyond the gap, which wasn't calculated."], "on_the_method": {"known_error": "In our only tests with gaps over 1 eV in r²SCAN, on three oxides and TiCoSb, whose gaps reach 2.2 eV, it fell short of all 14 measured coefficients, typically by a third."}}, "run_times": {"this_property": ["r²SCAN+SOC single point with band energies, 7 runs (16 atoms, 60 k-points): from 14 s (bands at 12 k-points) to 37 s (bands at 75 k-points) on 16 vCPUs (AMD EPYC), summing to 3.1 min.", "Gaussian-process model of a hybrid's correction to the bands, 3 runs: 1 to 2 s each on 4 vCPUs (AMD EPYC), summing to 5 s.", "HSE06+SOC single point with band energies, 3 runs (16 atoms, 30 k-points, light settings): from 1.8 min to 2.1 min (both of those: bands at 9 k-points) on 16 vCPUs, summing to 5.8 min.", "BoltzTraP2, band interpolation and Boltzmann transport (16 atoms, 14 bands, 318 irreducible k-points): 6 s on 4 vCPUs (AMD EPYC).", "BoltzTraP2, band interpolation and search for valleys (16 atoms, 14 bands, 318 irreducible k-points): 3 s on 4 vCPUs (AMD EPYC).", "Together these used 2.4 vCPU-hours."]}}